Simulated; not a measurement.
{"formula": "VBrCl3", "space_group": "P2_1/m", "property": "electric field gradients and quadrupole couplings", "method": {"name": "r²SCAN+U+rVV10 (U = 1 eV on V)", "program": "dft", "known_error": "In our tests on 74 crystals, none a known magnet or with a U, 83 quadrupole couplings lay typically 10% from the measured ones, but small ones can be far off, and in four salts with nearly degenerate d orbitals Fe's Mössbauer splittings were mostly 1.6 to 3 times too large."}, "notes": ["The gradients are for atoms at rest. Vzz is the tensor's principal value of largest size. A coupling is the size of eQVzz/h, for the isotope's tabulated quadrupole moment Q (Stone, IAEA, INDC(NDS)-0833, 2021). A site's number counts its element's sites in the structure's order.", "The gradients are those of the magnetic state, whose order, uneven filling of the orbitals or slight distortion can give a site a gradient or an asymmetry that the structure's symmetry forbids. Where it makes a site's atoms differ, the largest is given. An NQR line leaves out the hyperfine field of that order, which would split it.", "The remaining notes are on the crystal's structure and ground state.", "In our tests on five chlorides and bromides, the gap in r²SCAN with a U was up to 1.5 eV too narrow.", "r²SCAN+U+rVV10 can choose the wrong magnetic order, or give one to a crystal that really has none.", "A U can give moments to a compound with one d electron that really has none, as it does the metal SrVO₃, and VO₂, whose ions really pair."], "caution": "The crystal's structure or ground state is in some doubt; see the notes after the results.", "values": {"sites": {"V": {"Vzz_1e21_V_per_m2": 8.5, "asymmetry": 0.07, "isotope": "51V", "quadrupole_coupling_size_MHz": 10.7, "highest_NQR_line_MHz": 2.29}, "Br": {"Vzz_1e21_V_per_m2": 21.9, "asymmetry": 0.72, "isotope": "79Br", "quadrupole_coupling_size_MHz": 164, "highest_NQR_line_MHz": 88.6}, "Cl1": {"Vzz_1e21_V_per_m2": 9.07, "asymmetry": 0.68, "Vzz_axis": "towards a neighbouring V", "isotope": "35Cl", "quadrupole_coupling_size_MHz": 17.9, "highest_NQR_line_MHz": 9.63}, "Cl2": {"Vzz_1e21_V_per_m2": 9.22, "asymmetry": 0.73, "Vzz_axis": "towards a neighbouring V", "isotope": "35Cl", "quadrupole_coupling_size_MHz": 18.2, "highest_NQR_line_MHz": 9.87}}}, "structure": {"cell": {"a": 5.398, "b": 7.49, "c": 7.316, "beta": 89.63}, "sites": [["V", "2e", 0.2458, 0.25, 0.2431], ["Br", "2e", 0.4895, 0.25, 0.4969], ["Cl", "2e", 0.4872, 0.25, 0.0098], ["Cl", "4f", 0.012, 0.0191, 0.2471]], "relaxed_in": "r²SCAN+U+rVV10 (U = 1 eV on V)", "starting_structure": "a calculated one from the Alexandria database"}, "ground_state": {"method": "r²SCAN+U+rVV10", "program": "dft", "energy_above_hull_meV_per_atom": 103, "magnetic_order": "antiferromagnetic"}, "notes_on_the_results": {"notes": ["By Löwdin's projections, Cl1's p orbital along the axis of Vzz holds 1.65 electrons, and the two across it 1.84 each on average; Cl2's p orbital along the axis of Vzz holds 1.65 electrons, and the two across it 1.84 each on average. These counts move charge from anions to cations, so they compare only between sites with like neighbours, and to about 0.03 electron. In our tests an imbalance of under 0.2 electron followed the gradient poorly.", "The remaining notes are on the crystal's structure and ground state.", "The crystal's relaxation moved far from the starting structure.", "The electrons with a U may settle in several states, and this is the lowest that a search found in this cell."]}, "run_times": {"this_property": ["r²SCAN+U+rVV10 single point with electric field gradients (20 atoms, 4×4×4 k-mesh, spin-polarised): 88 s on 16 vCPUs (Intel Xeon).", "r²SCAN+U+rVV10 single point (20 atoms, 4×4×4 k-mesh, spin-polarised): 1.7 min on 16 vCPUs (Intel Xeon).", "Together these used 51 vCPU-minutes."]}}